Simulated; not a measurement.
{"series": "Capture at the levels of Ga_Zn–v_Zn in crystalline InGaZnO₄, with Ga and Zn ordered in rows", "what_changes": "the charge", "about": "These values are gathered from the members' own records, and the series may have further members that aren't given here. A pair of members is compared in the methods that have both. The methods disagree on it if two put it in opposite orders, each by more than any stated margin, and it's otherwise too close to tell if one is within that margin. Signs are counted likewise. A percentage is null where the mean size is within the margin. Agreement between methods doesn't show that they're right.", "quantities": [{"quantity": "the level above the valence band, in eV", "methods_and_checks": ["DFT, in supercells of 120 to 224 sites, with the screened hybrid HSE06, r²SCAN with 1/ε∞ of exact exchange (DD-r²SCAN), the middle-range hybrid HISS and plain r²SCAN. Each has its own band edges and its own curves, along the line between the two charges' minima. A small v is a vacancy. HSE06's levels passed their lab check, missing 55 measured ones, mostly in Si, Ge and GaN, by 0.13 eV on average (10% of the gap), while HISS's and r²SCAN's failed it. HSE06's differences within a host missed by 0.14 eV, nearly their own mean size, its only three in oxides were about 0.4 eV too shallow, and no gate oxide or silicon nitride was checked."], "members": [{"member": "(+2/+1)", "note": "+1 is never the stable charge.", "HSE06": 1.04, "DD-r²SCAN": 1.61, "HISS": 1.58, "r²SCAN": 0.08}, {"member": "(0/-1)", "note": "0 is never the stable charge. Its own record has further notes.", "HSE06": 0.84, "DD-r²SCAN": 1.5, "HISS": 1.4, "r²SCAN": 0.12}], "agreement": {"margin": 0.03, "all methods": {"on_each_member's_sign": {"disagree": 0}, "on_each_pair's_order": {"agree": 0}}, "DD-r²SCAN against HSE06": {"on_each_member's_sign": {"disagree": 0}, "on_each_pair's_order": {"disagree": 0}, "mean_difference": 0.615, "mean_absolute_difference_as_percent_of_the_mean_size": 65.4, "mean_absolute_difference_in_changes_between_members_as_percent_of_their_mean_size": 45.0}, "HISS against HSE06": {"on_each_member's_sign": {"disagree": 0}, "on_each_pair's_order": {"disagree": 0}, "mean_absolute_difference_as_percent_of_the_mean_size": 58.5, "mean_absolute_difference_in_changes_between_members_as_percent_of_their_mean_size": 10.0}, "r²SCAN against HSE06": {"on_each_member's_sign": {"disagree": 0}, "on_each_pair's_order": {"agree": 0}, "mean_difference": -0.84, "mean_absolute_difference_as_percent_of_the_mean_size": 89.4, "mean_absolute_difference_in_changes_between_members_as_percent_of_their_mean_size": 120.0}}}, {"quantity": "the mean of the two charges' relaxation energies, in eV", "methods_and_checks": ["DFT, in supercells of 120 to 224 sites, with the screened hybrid HSE06, r²SCAN with 1/ε∞ of exact exchange (DD-r²SCAN), the middle-range hybrid HISS and plain r²SCAN. Each has its own band edges and its own curves, along the line between the two charges' minima. A small v is a vacancy. These missed their lab check: 20 in HSE06, mostly in GaN, were too large by 0.17 eV on average (53% of their mean), as an offset and not a factor, though changes within a host were good to 28%."], "members": [{"member": "(+2/+1)", "note": "+1 is never the stable charge. r²SCAN's rests on an extended curve.", "HSE06": 1.44, "DD-r²SCAN": 1.55, "HISS": 1.64, "r²SCAN": 1.16}, {"member": "(0/-1)", "note": "0 is never the stable charge. Its own record has further notes. r²SCAN's rests on an extended curve.", "HSE06": 0.98, "DD-r²SCAN": 1.16, "HISS": 1.26, "r²SCAN": 0.38}], "agreement": {"margin": 0.03, "all methods": {"on_each_member's_sign": {"disagree": 0}, "on_each_pair's_order": {"disagree": 0}}, "DD-r²SCAN against HSE06": {"on_each_member's_sign": {"disagree": 0}, "on_each_pair's_order": {"disagree": 0}, "mean_difference": 0.145, "mean_absolute_difference_as_percent_of_the_mean_size": 12.0, "mean_absolute_difference_in_changes_between_members_as_percent_of_their_mean_size": 15.2}, "HISS against HSE06": {"on_each_member's_sign": {"disagree": 0}, "on_each_pair's_order": {"disagree": 0}, "mean_absolute_difference_as_percent_of_the_mean_size": 19.8, "mean_absolute_difference_in_changes_between_members_as_percent_of_their_mean_size": 17.4}, "r²SCAN against HSE06": {"on_each_member's_sign": {"disagree": 0}, "on_each_pair's_order": {"disagree": 0}, "mean_difference": -0.44, "mean_absolute_difference_as_percent_of_the_mean_size": 36.4, "mean_absolute_difference_in_changes_between_members_as_percent_of_their_mean_size": 69.6}}}, {"quantity": "the classical barrier to capturing an electron, in eV, where the level is in the gap and the curves give one under 2.5", "methods_and_checks": ["DFT, in supercells of 120 to 224 sites, with the screened hybrid HSE06, r²SCAN with 1/ε∞ of exact exchange (DD-r²SCAN), the middle-range hybrid HISS and plain r²SCAN. Each has its own band edges and its own curves, along the line between the two charges' minima. A small v is a vacancy. These missed their lab check: half of 16 in HSE06 were 0.12 to 2.3 eV where the measured activation energy is under 0.09, so a high one doesn't show that the real capture is slow."], "members": [{"member": "(+2/+1)", "note": "+1 is never the stable charge. r²SCAN's rests on an extended curve.", "HSE06": 0.03, "HISS": 0.09, "r²SCAN": 0.03}, {"member": "(0/-1)", "note": "0 is never the stable charge. Its own record has further notes."}]}, {"quantity": "the classical barrier to capturing a hole, in eV, where the level is in the gap and the curves give one under 2.5", "methods_and_checks": ["DFT, in supercells of 120 to 224 sites, with the screened hybrid HSE06, r²SCAN with 1/ε∞ of exact exchange (DD-r²SCAN), the middle-range hybrid HISS and plain r²SCAN. Each has its own band edges and its own curves, along the line between the two charges' minima. A small v is a vacancy. These missed their lab check: half of 16 in HSE06 were 0.12 to 2.3 eV where the measured activation energy is under 0.09, so a high one doesn't show that the real capture is slow."], "members": [{"member": "(+2/+1)", "note": "+1 is never the stable charge. DD-r²SCAN's and r²SCAN's rest on an extended curve.", "HSE06": 0.02, "DD-r²SCAN": 0.01, "HISS": 0.0}, {"member": "(0/-1)", "note": "0 is never the stable charge. Its own record has further notes. HSE06's, DD-r²SCAN's, HISS's and r²SCAN's rest on an extended curve.", "HSE06": 0.0, "DD-r²SCAN": 0.06, "HISS": 0.01, "r²SCAN": 0.04}]}]}